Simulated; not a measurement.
{"formula": "La2Ta2O5Se2", "space_group": "I4/mmm", "property": "relaxed structure and formation energy", "method": {"name": "r²SCAN", "program": "dft", "known_error": "On oxides and halides in our tests, it missed measured formation enthalpies by 0.07 eV per atom and volumes by 1% on average. Its competing phases and elements may have used any of our builds. Put on one zero, their energies agreed within 0.13 meV per atom in nine of ten, but about one magnetic run in fifty ended in another state."}, "notes": ["A learned potential took the relaxation's first steps, and DFT finished it. No distortion of lower symmetry was looked for, except any that an order of spins or orbitals brings, so the crystal may be unstable against one.", "The values with spin–orbit coupling rest on a further run, with no atom moved and the spins started along c. All the others leave it out.", "The hull is built from a list of measured and predicted phases of these elements, in the same method. Most of those were relaxed by a learned potential and then loosely by DFT, which in a few left the potential's cell as it was.", "In our tests the cohesive energies of 22 transition metals missed by 0.4 eV per atom on average, and a compound carries its elements' errors in proportion.", "The states at the Fermi level are averaged over about 0.1 eV.", "A label such as O1 counts that element's sites, in the structure's order.", "Our list of phases has no other structure of this formula, so none was compared.", "Without a U, r²SCAN can turn an insulating oxide or halide with moments into a metal.", "r²SCAN can give a metal moments that are too large, or that the real one lacks, and can choose the wrong order."], "caution": "Some of these results are doubtful; see the notes after them.", "values": {"formation_energy_eV_per_atom": -2.812, "energy_above_hull_meV_per_atom": 125, "cohesive_energy_eV_per_atom": 6.72, "band_gap_eV": 0.0, "states_at_fermi_level_per_eV_per_atom": 0.28, "unenhanced_sommerfeld_coefficient_mJ_per_K2_per_mol_of_atoms": 0.67, "density_g_per_cm3": 7.44, "volume_Å3_per_atom": 17.81, "magnetic_order": "ferromagnetic", "kind_of_order_is_decided_in_this_method": false, "net_moment_μB_per_formula_unit": 1.16, "formation_energy_with_spin_orbit_eV_per_atom": -2.813, "band_gap_with_spin_orbit_eV": 0.0, "dimensions_of_bonding": 3, "is_polar": false, "nearest_neighbours_Å": {"Ta–O": 1.89, "La–O": 2.59, "Ta–Se": 2.82}, "neighbours": {"La": "4 O at 2.59 Å and 5 Se (4 at 3.06 and 1 at 3.32 Å)", "Ta": "5 O (1 at 1.89 and 4 at 2.06 Å) and 1 Se at 2.82 Å [TaO₅Se octahedron, uneven bonds, angles 83 to 97°]", "O1": "2 Ta at 1.89 Å (180° apart)", "O2": "2 Ta at 2.06 Å (167° apart) and 2 La at 2.59 Å", "Se": "1 Ta at 2.82 Å and 5 La (4 at 3.06 and 1 at 3.32 Å)"}, "shortest_distances_of_other_pairs_Å": {"La–Ta": 3.42, "Ta–Ta": 3.77}, "lowest_mixture_of_other_formulas": [{"formula": "La2Ta3O8Se2", "space_group": "Pnnm", "share_of_atoms": 0.597, "formation_energy_eV_per_atom": -3.045, "structure_is_from": "the Materials Project"}, {"formula": "LaTaO4", "space_group": "P2_1/c", "share_of_atoms": 0.204, "formation_energy_eV_per_atom": -3.521, "structure_is_from": "the Materials Project"}, {"formula": "La2Se3", "space_group": "Pnma", "share_of_atoms": 0.171, "formation_energy_eV_per_atom": -2.348, "structure_is_by_analogy": true}, {"formula": "Ta", "space_group": "P-42_1m", "share_of_atoms": 0.028, "formation_energy_eV_per_atom": -0.01, "lies_below_the_elements_reference": true, "structure_is_from": "the Materials Project"}], "energy_above_that_mixture_meV_per_atom": 125}, "structure": {"cell": {"a": 4.086, "c": 23.465}, "sites": [["La", "4e", 0, 0, 0.3419], ["Ta", "4e", 0, 0, 0.0804], ["O", "2a", 0, 0, 0], ["O", "8g", 0, 0.5, 0.0904], ["Se", "4e", 0, 0, 0.2005]], "relaxed_in": "r²SCAN", "before_relaxation": {"source": "a calculated one from the Alexandria database", "space_group": "I4/mmm", "cell": {"a": 4.111, "c": 23.478}, "sites": [["La", "4e", 0, 0, 0.3421], ["Ta", "4e", 0, 0, 0.0812], ["O", "2a", 0, 0, 0], ["O", "8g", 0, 0.5, 0.0905], ["Se", "4e", 0, 0, 0.201]]}}, "notes_on_the_results": {"notes": ["Through its 4 O and 5 Se, La shares faces with 4 La and 4 Ta, edges with 4 La, and corners with 4 La and 1 Ta. Through its 5 O and 1 Se, Ta shares faces with 4 La, and corners with 1 La and 5 Ta (Ta–O–Ta 167 to 180°).", "The formation energy is relative to double hcp La, bcc Ta, O₂ molecules and trigonal Se.", "The magnetic order is undecided, since the lowest states are too close to rank with confidence.", "Its electrons could fill whole bands, but these overlap the next by at least 1.74 eV.", "Its states at the Fermi level have no value with spin–orbit coupling, since the ground state and the further runs with it and without it don't all have the same net moment, which may or may not be the coupling's doing.", "The moments vanish in a run with spin–orbit coupling, so the magnetic order that is given may exist only without it."]}, "run_times": {"relaxation_and_ground_state": ["The learned potential PET-MAD, first guess at the structure, which DFT may not use (11 atoms): 10 s on 4 vCPUs (AMD EPYC).", "r²SCAN single point, 8 runs: from 9 s (11 atoms, 128 k-points, light settings) to 23 s (22 atoms, 64 k-points, spin-polarised, light settings) on 4 vCPUs (AMD EPYC), summing to 2.3 min.", "r²SCAN single point, 5 runs (spin-polarised): from 6 s (22 atoms, 64 k-points, light settings) to 15 s (22 atoms, 100 k-points, light settings) on 16 vCPUs (AMD EPYC), summing to 55 s.", "r²SCAN relaxation, 2 runs (11 atoms, 243 k-points, 6 steps): 9 s and 11 s (spin-polarised) on 16 vCPUs (AMD EPYC).", "r²SCAN single point with band energies (11 atoms, 576 k-points, bands at 106 k-points, spin-polarised): 22 s on 16 vCPUs (AMD EPYC).", "r²SCAN single point with density of states, 2 runs (11 atoms, 147 k-points, 1,176-point k-mesh for the density of states, spin-polarised): 13 to 18 s each on 16 vCPUs (AMD EPYC).", "r²SCAN+SOC single point with density of states (11 atoms, 147 k-points, 1,176-point k-mesh for the density of states): 36 s on 16 vCPUs (AMD EPYC).", "Together these used 54 vCPU-minutes."]}}